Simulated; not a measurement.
{"formula": "Tl2PuBr6", "space_group": "P-31m", "property": "altermagnetism and spin splitting", "method": {"name": "r²SCAN+rVV10", "program": "dft", "known_error": "Its classing of a given order agreed with a second analysis for all 137 antiferromagnets in our tests, so it is as sure as the calculated order and structure."}, "notes": ["These values belong to the calculated collinear order, which may well not be the real one, and another order would have others.", "The values leave out spin–orbit coupling.", "The remaining notes are on the crystal's structure and ground state.", "A partly filled 5f shell has several states in r²SCAN, and a calculation can end in one that is up to 0.1 eV per atom above the lowest, with another gap and another ranking of the magnetic orders.", "The moments on plutonium are the spins alone, without the orbital moment, which opposes the spin and is usually as large or larger. The real moments on plutonium, and their order, may be quite different, or they may vanish. With five 5f electrons plutonium's real moment is about 1 μB at most, and with six it is zero, so a larger spin here doesn't mean a larger real moment.", "r²SCAN puts the filled 5f levels of plutonium too high and the empty ones too low, so the real gap may be much wider than r²SCAN's, as it was by 1.5 to 2 eV in our tests of three dioxides.", "r²SCAN+rVV10 can choose the wrong magnetic order, or give one to a crystal that really has none."], "caution": "The crystal's structure or ground state is in some doubt; see the notes after the results.", "structure": {"cell": {"a": 7.903, "c": 6.373}, "sites": [["Tl", "2c", "1/3", "2/3", 0], ["Pu", "1a", 0, 0, 0], ["Br", "6k", 0.2842, 0, 0.2534]], "relaxed_in": "r²SCAN+rVV10", "starting_structure": "a calculated one, made by putting other elements into a structure from the Materials Project or the Crystallography Open Database and relaxing it with the learned potential PET-OMat"}, "values": {"is_altermagnet": false, "largest_spin_moment_within_a_sphere_μB": 4.05}, "ground_state": {"method": "r²SCAN+rVV10", "program": "dft", "energy_above_hull_meV_per_atom": 54, "magnetic_order": "antiferromagnetic", "kind_of_order_is_decided_in_this_method": false}, "notes_on_the_results": {"notes": ["In the calculated order, spins are parallel out to 6.37 Å, and opposed in 2/3 of the Pu–Pu pairs at 7.90 Å and in 2/3 at 10.15 Å. The real crystal's pattern can be another.", "It isn't an altermagnet, since a translation takes one spin's atoms to the other's, which makes the two spins' bands the same at every k-point. None of the orders that were searched is one.", "The remaining notes are on the crystal's structure and ground state.", "The crystal lies 54 meV per atom above another structure of this formula, one from Alexandria in space group P2_1/c.", "The magnetic order is undecided, since the lowest states are too close to rank with confidence.", "The gap depends on the order: in r²SCAN+rVV10 and on the same k-points, another state, with a net moment of 4.0 μB per formula unit, has a gap that is 0.12 eV narrower."]}}